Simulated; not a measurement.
{"formula": "Ba3Ti2S7", "space_group": "Cmmm", "property": "refractive index and optical absorption", "method": {"name": "r²SCAN+rVV10 by independent particles, moved to HSE06's gap, without excitons, local fields, phonons or spin–orbit coupling", "program": "dft"}, "caution": "Some of these results are doubtful; see the notes after them.", "values": {"refractive_index_at_589_nm": null, "onset_of_direct_absorption_at_1_per_μm_eV": null}, "structure": {"cell": {"a": 4.858, "b": 24.944, "c": 4.679}, "sites": [["Ba", "2a", 0, 0, 0], ["Ba", "4i", 0, 0.1822, 0], ["Ti", "4j", 0, 0.3991, 0.5], ["S", "2c", 0.5, 0, 0.5], ["S", "4i", 0, 0.4021, 0], ["S", "4j", 0, 0.0956, 0.5], ["S", "4j", 0, 0.3028, 0.5]], "relaxed_in": "r²SCAN+rVV10", "starting_structure": "a calculated one from the Alexandria database"}, "ground_state": {"method": "r²SCAN+rVV10", "program": "dft", "energy_above_hull_meV_per_atom": 79, "magnetic_order": "none"}, "notes_on_the_results": {"notes": ["The unshifted direct gap is under 0.15 eV. The dipoles grow as one over that gap, and a shift doesn't shrink them, so the absorption near the edge can be far too high. So none of the figures in these notes is given as a value.", "Optical spectrum by independent particles, in the DFT code with r²SCAN+rVV10, without excitons, local fields, phonons or spin–orbit coupling. Every transition is moved up by 0.47 eV, which makes the least direct gap 0.62 eV, as in HSE06. That is also its band gap, to within 0.02 eV.", "The transition across r²SCAN+rVV10's least direct gap, at Γ, is forbidden or nearly so: its Kane energy 2|p|²/m is under 0.01 eV. The first one at that point whose mean Kane energy is 1 eV or more lies 0.78 eV higher.", "Averaged over polarisations, absorption reaches 1 per μm (10⁴ cm⁻¹) at 0.72 eV, which is 0.11 eV above the band gap of 0.61 eV, and 10 per μm at 1.53 eV. At 589 nm (2.10 eV) it is 24 per μm.", "Some polarisation reaches 1 per μm at 0.68 eV, and at 1.40 eV all of them do, a spread of 0.72 eV. By axis, it is first reached at 0.79 eV along a, 1.40 eV along b and 0.68 eV along c.", "Up to 8 eV, the mean ε₂, smoothed by 0.1 eV, has peaks of 2.1 at 0.9 eV, 13 at 2.5 eV and 7.5 at 6.0 eV.", "With the ions held, the mean permittivity is 10.88 in the static limit, for a long-wave index of 3.30 and a birefringence of 0.329. At 589 nm the mean refractive index is 3.71 (3.57 along a, 4.01 along b and 3.53 along c), with a birefringence of 0.482. That photon's energy lies above the direct gap, so the index there is the real part of a complex one, and can change fast with the wavelength. The mean index doesn't rise from 656 nm to 486, where it is 3.76 and 3.30, so it has no Abbe number.", "Sunlight (AM1.5G) offers 61.9 mA/cm² above the band gap of 0.61 eV, of which a film 500 nm thick on a mirror, with no reflection at its front, absorbs 57.1. With only the radiative loss of a perfect absorber with that gap, the film's efficiency would be 17.7%.", "The shift exceeds the gap that it corrects, so the strength of the absorption near the edge is uncertain.", "The remaining notes are on the crystal's structure and ground state.", "Another structure of this formula, one built by analogy with a form of Ba₃Zr₂S₇, in space group I4/mmm, lies 54 meV per atom below the crystal.", "In r²SCAN+rVV10, a gap as narrow as this crystal's is often half the real one, or less."], "on_the_method": {"known_error": "Our tests don't cover a spectrum that fails its checks."}}, "run_times": {"this_property": ["HSE06 single point with band energies, 2 runs (12 atoms, 60 k-points, bands at 4 k-points): 26 to 36 s each on 16 vCPUs (Intel Xeon).", "HSE06 single point (12 atoms, 60 k-points): 11 s on 16 vCPUs (AMD EPYC).", "r²SCAN+rVV10 single point with independent-particle optics (12 atoms, 120 k-points, 60-point k-mesh for the optics, 126 bands, k·p interpolation between the k-points): 1.8 min on 4 vCPUs (Intel Xeon).", "r²SCAN+rVV10 single point with independent-particle optics (12 atoms, 120 k-points, 1 k-point for the optics, 41 empty bands): 65 s on 4 vCPUs (Intel Xeon).", "Together these used 31 vCPU-minutes."]}}